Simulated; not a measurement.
{"title": "SiH₂Cl* → SiH₂* + Cl*, at the two atoms of one dimer (Si–SiH₂Cl and Si–Cl) on Si(001)-2×1, with one P atom in the nearest like top site that isn't bonded to the site", "sort": "decomposition of an adsorbed fragment", "process": "epitaxy on Si from the vapour, or its doping, pretreatment or contamination", "equation": "SiH₂Cl* → SiH₂* + Cl*", "surface": "Si(001)-2×1, with one P atom in the nearest like top site that isn't bonded to the site: rows of dimers, eight to a cell. It is clean but for the reacting site. The site is the two atoms of one dimer (Si and Si), of which the first bears SiH₂Cl and the second Cl. In the equation, * marks a group on the surface.", "series": [{"series": "decomposition of an adsorbed fragment, as a guest atom changes (reaction: SiH₂Cl* → SiH₂* + Cl*; crystal: Si; face: (001)-2×1; cover of the other sites: none; other atom's group: Cl; at the two atoms of one dimer (Si–SiH₂Cl and Si–Cl))", "what_changes": "a guest atom", "here": "with one P atom in the nearest like top site that isn't bonded to the site"}, {"series": "decomposition of an adsorbed fragment, as the reaction changes (crystal: Si; face: (001)-2×1; cover of the other sites: none; other atom's group: Cl; a guest atom: with one P atom in the nearest like top site that isn't bonded to the site; at the two atoms of one dimer (Si–SiH₂Cl and Si–Cl))", "what_changes": "the reaction", "here": "SiH₂Cl* → SiH₂* + Cl*"}], "method": {"slab": "The slab has 7 atomic layers, and was built at the bulk's r²SCAN+rVV10 lattice constants. Its lowest two layers are held, as is the underside's ending of H. The top's reconstruction and cover were chosen, and weren't tested against others. For this record DFT relaxed all but the 64 held atoms of the slab's 149 (Si₁₁₂PH₃₄Cl₂), in a periodic cell of 15.37 by 15.37 Å at 90° (2.36 nm²) that is 25 Å high.", "dft": "Plane-wave PAW DFT in our DFT code, with a cutoff of 510 eV (around which the plane waves fade out), the single k-point (0.25, 0.25), Gaussian smearing of 0.02 eV and a dipole correction. Structures were converged on r²SCAN+rVV10's own forces, to 0.03 eV/Å unless a doubt says otherwise, by our optimiser, in which a learned potential only chooses the next point. Each energy is then a single point with a search for lower electronic states, magnetic ones included. The values in HSE06-D3(BJ), rev-vdW-DF2 and RPBE are such single points on r²SCAN+rVV10's structures, and not those methods' own minima or saddles. RPBE has no dispersion term, so can put a state that dispersion binds, as it does a large adsorbed molecule, far too high.", "search": "Paths were searched with the potential PET-MAD (PET-MAD-S 1.6, learned from r²SCAN without spin), with D3(BJ) added. From 13 choices of reacting atoms it relaxed 101 poses with the bonds half made, tried to climb from 16 of them to saddles, and drove the bonds from 10 other starts, and found 11 paths, repeats included. The choices were of these sorts: the group's Cl moves to a surface P atom that is two bonds from its site, and its Si atom bonds to a surface Si atom that is bonded to its site; the group's Cl moves to a surface P atom that is two bonds from its site, and its Si atom bonds to a surface Si atom that is two bonds from its site; the group's Cl moves to a surface P atom that is two bonds from its site, and its Si atom bonds to a surface Si atom that is three or more bonds from its site; the group's Cl moves to a surface Si atom that is two bonds from its site, and its Si atom bonds to a surface Si atom that is bonded to its site; the group's Cl moves to a surface Si atom that is two bonds from its site, and its Si atom bonds to a surface P atom that is two bonds from its site; the group's Cl moves to a surface Si atom that is two bonds from its site, and its Si atom bonds to a surface Si atom that is three or more bonds from its site; the group's Cl moves to a surface Si atom that is three or more bonds from its site, and its Si atom bonds to a surface Si atom that is bonded to its site; the group's Cl moves to a surface Si atom that is three or more bonds from its site, and its Si atom bonds to a surface P atom that is two bonds from its site; and 2 more. 4 of the lowest paths were then tried in DFT. The record gives one that runs downhill from the gas if there is one, and otherwise the lowest, preferring those without side reactions. Each saddle has a negative curvature in DFT, and was followed down on both sides. A lower path, or another reaction altogether, may exist.", "zero_point_terms": "They are harmonic, from the vibrations of 13 atoms at and around the reacting bonds, with all the others held. Each is for r²SCAN+rVV10's own states, and needn't suit a method whose value is between others.", "warnings": "The optimiser's points go through the program's interface for dynamics, which can warn of a trajectory's energy whenever the search jumps to an unrelated structure. A real change of electronic state at a given structure shows against its single point, and is then listed as a doubt."}, "known_errors": ["This sort of step missed our check against measurements. Against a barrier that we estimated from the measured lifetime of SiH₃ on Si(001) and an assumed prefactor, with zero-point terms added and the lowest of our mechanisms, r²SCAN+rVV10 was 0.34 eV too low (36% of its size). On the same structures the error was 0.34 eV (37%) in HSE06-D3(BJ), 0.53 eV (56%) in rev-vdW-DF2, 0.40 eV (43%) in RPBE.", "In 94 random steps of this kind, a second search with two to four times the tries found a path more than 0.1 eV lower, or one with no barrier, in 6, where barriers averaged 1.0 eV. Six slower ones hadn't ended, and neither search can find a mechanism that wasn't among its routes.", "On our structures, mostly of non-metals, VASP's single points repeated 133 of r²SCAN+rVV10's barriers to 0.008 eV on average (1% of their mean size), and 159 reaction energies to 0.012 eV (1%). A finer k-mesh moved such values by under 0.01 eV on average (under 1%), and by 0.17 eV at most.", "Energies are electronic ones, extrapolated to no smearing, with no zero-point, thermal or entropy terms and no spin–orbit coupling. They hold for this slab and coverage, and the slab's size wasn't varied for this case."], "doubts": ["Some of these results are doubtful; see the notes after them."], "reacting_bonds": {"site_and_mechanism": "the group's Cl moves to a surface Si atom that is three or more bonds from its site, and its Si atom bonds to a surface Si atom that is two bonds from its site", "bonds_to_form": ["Cl147–Si10", "Si146–Si15"], "bonds_to_break": ["Si146–Cl147"]}, "outcome": "One saddle was found on the path.", "values": [{"quantity": "barrier", "definition": "The energy of the saddle less that of the surface before the step. The path itself starts 0.09 eV above the latter, and no barrier between those two was calculated.", "eV": {"r²SCAN+rVV10": 0.67, "HSE06-D3(BJ)": 0.69, "rev-vdW-DF2": 0.6, "RPBE": 0.83}, "agreement": "The slab's 3 methods with dispersion span 0.09 eV, or 13% of r²SCAN+rVV10's value.", "zero_point_term_to_add_eV": {"r²SCAN+rVV10": -0.02}}, {"quantity": "reverse barrier", "definition": "The energy of the saddle less that of the path's end.", "eV": {"r²SCAN+rVV10": 1.28, "HSE06-D3(BJ)": 1.16, "rev-vdW-DF2": 0.89, "RPBE": 1.09}, "agreement": "The slab's 3 methods with dispersion span 0.39 eV, or 30% of r²SCAN+rVV10's value.", "zero_point_term_to_add_eV": {"r²SCAN+rVV10": -0.02}}, {"quantity": "reaction energy", "definition": "The energy of the path's end less that of the surface before the step. It's negative where the step releases energy. The product is the minimum in which this path ends, relaxed again from a start with unpaired spins, and may not be the lowest.", "eV": {"r²SCAN+rVV10": -0.61, "HSE06-D3(BJ)": -0.47, "rev-vdW-DF2": -0.29, "RPBE": -0.25}, "agreement": "The slab's 3 methods with dispersion agree on the sign, and span 0.32 eV, or 52% of r²SCAN+rVV10's value. RPBE, without dispersion, has the same sign as r²SCAN+rVV10.", "zero_point_term_to_add_eV": {"r²SCAN+rVV10": 0.0}}, {"quantity": "reaction energy to the lowest product found", "definition": "The same equation's energy, to the lowest product of a separate search over sites and conformers, which a learned potential proposed and DFT relaxed. No path to that product was calculated. This case's series take this value. Its route or site, before it relaxed: the group's Cl moves to a surface Si atom that is three or more bonds from its site, and its Si atom bonds to a surface Si atom that is two bonds from its site. In it Si8 is bonded to Cl147, P7, Si24 and Si20; Si15 is bonded to Si27, Si16, Si146 and Si31; Si146 is bonded to H148, H149, Si11 and Si15; Cl147 is bonded to Si8.", "eV": {"r²SCAN+rVV10": -0.83, "HSE06-D3(BJ)": -0.76, "rev-vdW-DF2": -0.7, "RPBE": -0.69}, "agreement": "The slab's 3 methods with dispersion agree on the sign, and span 0.13 eV, or 16% of r²SCAN+rVV10's value. RPBE, without dispersion, has the same sign as r²SCAN+rVV10."}], "rate_constants": {"about": "log₁₀ of rates in s⁻¹ over one saddle at one site, by harmonic transition-state theory. Each takes its method's energies, and r²SCAN+rVV10's quantum vibrations of the atoms that the zero-point terms cover, with those under 50 cm⁻¹ raised to that. The spread is that of the methods with dispersion. It isn't the whole error, since tunnelling, other paths, anharmonic motion and the other atoms' entropy are left out. None is given where a barrier is too low for the theory, or from a molecule that the method binds by under 3kT. They haven't been checked against measurements, and aren't rates of growth or etching.", "tables": [{"of": "From the surface before the step over the saddle.", "rates": [{"celsius": 400, "log10_per_second": {"r²SCAN+rVV10": 6.9, "HSE06-D3(BJ)": 6.7, "rev-vdW-DF2": 7.4, "RPBE": 5.6}, "spread_in_decades": 0.7}, {"celsius": 600, "log10_per_second": {"r²SCAN+rVV10": 8.0, "HSE06-D3(BJ)": 7.9, "rev-vdW-DF2": 8.4, "RPBE": 7.1}, "spread_in_decades": 0.5}, {"celsius": 800, "log10_per_second": {"r²SCAN+rVV10": 8.7, "HSE06-D3(BJ)": 8.6, "rev-vdW-DF2": 9.0, "RPBE": 7.9}, "spread_in_decades": 0.4}, {"celsius": 1000, "log10_per_second": {"r²SCAN+rVV10": 9.2, "HSE06-D3(BJ)": 9.1, "rev-vdW-DF2": 9.5, "RPBE": 8.6}, "spread_in_decades": 0.4}]}, {"of": "Backwards from the path's end over the saddle.", "rates": [{"celsius": 400, "log10_per_second": {"r²SCAN+rVV10": 3.2, "HSE06-D3(BJ)": 4.1, "rev-vdW-DF2": 6.1, "RPBE": 4.6}, "spread_in_decades": 2.9}, {"celsius": 600, "log10_per_second": {"r²SCAN+rVV10": 5.4, "HSE06-D3(BJ)": 6.1, "rev-vdW-DF2": 7.6, "RPBE": 6.4}, "spread_in_decades": 2.2}, {"celsius": 800, "log10_per_second": {"r²SCAN+rVV10": 6.7, "HSE06-D3(BJ)": 7.3, "rev-vdW-DF2": 8.6, "RPBE": 7.6}, "spread_in_decades": 1.9}, {"celsius": 1000, "log10_per_second": {"r²SCAN+rVV10": 7.7, "HSE06-D3(BJ)": 8.2, "rev-vdW-DF2": 9.2, "RPBE": 8.4}, "spread_in_decades": 1.5}]}]}, "notes": ["The search met a form of the surface 0.12 eV below the one that it began from, and energies count from the lower. A state that doesn't share that form may be too high by about as much.", "HSE06-D3(BJ)'s values are less sure, since the program warned of the surface before the step, the saddle and the path's end (dispersion reference change)."], "states": {"about": "All of these are r²SCAN+rVV10's, unless a key names another method. An atom's number is its place in the cell, and a bonded neighbour is any atom within about 1.3 times the sum of the covalent radii, which at a saddle can be a mere contact. Energies count from the surface before the step, with any arriving gas far away. An imaginary wavenumber is from DFT's curvature along a direction that the optimiser's model gave, so its size is a lower limit. Stiff vibrations are the harmonic ones above 1300 cm⁻¹, of the atoms around the reacting bonds alone. Bader's charges are left out where their basins were doubtful, and on a slab with covalent bonds between like atoms, where their signs can mislead. Löwdin's are on another scale, and are too positive by the electrons that their orbitals miss, as their mean shows. Atoms' moments are Hirshfeld's. A slab's gap and edges are those of the whole thin slab at its k-points, surface states and underside included, so they aren't the material's own. Those points omit Γ, so they can overstate even the slab's gap, and serve only to compare states. The dipole is the whole cell's, and is positive where its positive end is on top.", "in_order": [{"state": "the surface before the step", "is": "a minimum", "energy_eV": 0.0, "lengths_Å": {"Cl147–Si10": 3.53, "Si146–Si15": 4.77, "Si146–Cl147": 2.08}, "stiff_vibrations_per_cm": [2218, 2238], "bonded_neighbours_Å": {"Si10": "Si26 2.33, Si22 2.33, Si9 2.35", "Si15": "Si16 2.32, Si31 2.34, Si27 2.35", "Si146": "H148 1.48, H149 1.48, Cl147 2.08, Si11 2.33", "Cl147": "Si146 2.08"}, "loewdin_charges_e": {"Si10": 0.25, "Si15": 0.23, "Si146": 0.65, "Cl147": -0.26, "mean of all atoms": 0.04}, "moments_muB": {"cell": 1.0, "Si8": 0.57}, "gap_eV": {"r²SCAN+rVV10": 0.64, "HSE06-D3(BJ)": 1.01}, "band_edges_from_the_vacuum_eV": {"r²SCAN+rVV10": {"highest_filled": -5.36, "lowest_empty": -4.72}, "HSE06-D3(BJ)": {"highest_filled": -5.52, "lowest_empty": -4.52}}, "dipole_e_Å": -0.36}, {"state": "the path's start", "is": "a minimum", "energy_eV": 0.09, "lengths_Å": {"Cl147–Si10": 3.52, "Si146–Si15": 4.46, "Si146–Cl147": 2.08}}, {"state": "the saddle", "is": "a saddle", "energy_eV": 0.67, "lengths_Å": {"Cl147–Si10": 2.29, "Si146–Si15": 3.09, "Si146–Cl147": 2.51}, "angles_deg": {"Si146–Cl147–Si10": 113, "Cl147–Si146–Si15": 151}, "imaginary_wavenumber_per_cm": 176, "stiff_vibrations_per_cm": [2206, 2246], "bonded_neighbours_Å": {"Si10": "Cl147 2.29, Si22 2.34, Si26 2.35, Si9 2.49", "Si15": "Si16 2.33, Si27 2.39, Si31 2.43", "Si146": "H149 1.48, H148 1.48, Si11 2.37, Cl147 2.51", "Cl147": "Si10 2.29, Si146 2.51"}, "loewdin_charges_e": {"Si10": 0.3, "Si15": -0.14, "Si146": 0.53, "Cl147": -0.17, "mean of all atoms": 0.04}, "moments_muB": {"cell": 1.0, "Si8": 0.56}, "gap_eV": {"r²SCAN+rVV10": 0.58, "HSE06-D3(BJ)": 0.92}, "dipole_e_Å": -0.26}, {"state": "the path's end", "is": "a minimum", "energy_eV": -0.61, "lengths_Å": {"Cl147–Si10": 2.08, "Si146–Si15": 2.41, "Si146–Cl147": 4.24}, "stiff_vibrations_per_cm": [2166, 2190], "bonded_neighbours_Å": {"Si10": "Cl147 2.08, Si22 2.36, Si26 2.36, Si9 2.40", "Si15": "Si27 2.36, Si16 2.39, Si146 2.41, Si31 2.43", "Si146": "H148 1.49, H149 1.49, Si15 2.41, Si11 2.41", "Cl147": "Si10 2.08"}, "loewdin_charges_e": {"Si10": 0.38, "Si15": 0.0, "Si146": 0.36, "Cl147": -0.23, "mean of all atoms": 0.04}, "moments_muB": {"cell": -1.0, "Si16": -0.58, "Si8": 0.57, "Si9": -0.57}, "gap_eV": {"r²SCAN+rVV10": 0.72, "HSE06-D3(BJ)": 1.06}, "dipole_e_Å": -0.36}]}, "structures": {"about": "Positions in Å of the reacting groups and the atoms that hold them, with the vacuum along +z. The slab is periodic in its plane, so two bonded atoms may be printed a cell apart. The minima and saddles are r²SCAN+rVV10's.", "the path's start": "Si9 0.63 7.68 15.28; Si10 2.87 7.69 14.54; Si11 8.33 7.65 14.96; Si15 8.22 11.54 15.19; Si16 10.41 11.52 14.55; Si22 3.73 5.66 13.80; Si26 3.73 9.72 13.80; Si27 7.79 9.64 13.80; Si31 7.80 13.47 13.84; Si146 7.48 7.58 17.13; Cl147 5.41 7.43 16.95; H148 7.94 6.40 17.89; H149 7.76 8.82 17.89", "the saddle": "Si9 0.78 7.69 15.40; Si10 3.20 7.68 14.84; Si11 8.18 7.76 14.88; Si15 8.20 11.38 15.16; Si16 10.44 11.49 14.54; Si22 3.72 5.67 13.75; Si26 3.76 9.69 13.76; Si27 7.83 9.66 13.53; Si31 7.75 13.40 13.89; Si146 6.71 8.93 16.32; Cl147 4.63 7.56 16.62; H148 6.82 9.12 17.78; H149 5.80 9.87 15.65", "the path's end": "Si9 0.80 7.69 14.95; Si10 3.21 7.68 14.95; Si11 8.37 7.85 14.98; Si15 8.37 11.32 15.00; Si16 10.75 11.45 14.94; Si22 3.73 5.69 13.80; Si26 3.77 9.67 13.80; Si27 7.86 9.59 13.47; Si31 7.77 13.42 13.93; Si146 7.64 9.58 16.50; Cl147 3.90 7.63 16.91; H148 8.05 9.56 17.93; H149 6.16 9.60 16.41"}, "notes_on_the_results": {"doubts": ["A further relaxation, which began with an unpaired electron on each lone dangling bond, lowered the path's end by 0.36 eV in r²SCAN+rVV10, and the values use that form. The way to it wasn't calculated, and any other state with two such bonds may be too high by about as much.", "The program warned of the lowest product in HSE06-D3(BJ) (dispersion reference change).", "The program warned of the electronic state or energy of the path's end (changed order)."]}, "run_times": ["relaxations with the learned potential PET-MAD and D3(BJ) (149 atoms): 96 s on 8 vCPUs (AMD EPYC).", "r²SCAN+rVV10 relaxation in our DFT code, with the learned potential PET-MAD choosing the steps, 21 runs (149 to 152 atoms): 77 to 1,914 s each on 16 vCPUs (AMD EPYC, Intel Xeon).", "r²SCAN+rVV10 single point in our DFT code, with a search for lower electronic states, 25 runs (149 atoms): 123 to 578 s each on 16 vCPUs (AMD EPYC, Intel Xeon).", "search for the step's paths with the learned potential PET-MAD and D3(BJ) (149 atoms): 5,504 s on 16 vCPUs (AMD EPYC).", "r²SCAN+rVV10 search for saddles and their ends in our DFT code, with the learned potential PET-MAD choosing the steps, 2 runs (149 atoms): 6,135 to 8,984 s each on 16 vCPUs (AMD EPYC, Intel Xeon).", "rev-vdW-DF2 single point in our DFT code, with a search for lower electronic states, 2 runs (149 atoms): 91 to 134 s each on 16 vCPUs (AMD EPYC).", "RPBE single point in our DFT code, with a search for lower electronic states, 2 runs (149 atoms): 73 to 281 s each on 16 vCPUs (AMD EPYC, Intel Xeon).", "HSE06-D3(BJ) single point in our DFT code, with a search for lower electronic states (149 atoms): 30 s on one H100.", "rev-vdW-DF2 single points on 2 structures in our DFT code, with a search for lower electronic states, 2 runs (149 atoms): 1,089 to 1,426 s each on 16 vCPUs (Intel Xeon).", "RPBE single points on 2 structures in our DFT code, with a search for lower electronic states, 2 runs (149 atoms): 244 to 612 s each on 16 vCPUs (AMD EPYC, Intel Xeon).", "HSE06-D3(BJ) single points on 2 structures in our DFT code, with a search for lower electronic states, 2 runs (149 atoms): 46 to 51 s each on one H100.", "r²SCAN+rVV10 force constants by finite differences in our DFT code, 5 runs (149 atoms): 1,404 to 4,697 s each on 16 vCPUs (AMD EPYC, Intel Xeon).", "search for the lowest product with the learned potential PET-MAD and D3(BJ) (149 atoms): 490 s on 16 vCPUs (AMD EPYC).", "HSE06-D3(BJ) single point in our DFT code, with a search for lower electronic states (149 atoms): 1,211 s on 16 vCPUs (AMD EPYC 9755)."]}